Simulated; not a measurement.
{"formula": "Sc2ZrIn", "space_group": "I-4m2", "property": "a calculation that gave no result", "of": {"calculation": "magnetocrystalline anisotropy", "settings": {"functional": "r2SCAN", "self-consistent": false}}, "method": {"name": "magnetocrystalline anisotropy, for the crystal as relaxed in r²SCAN", "program": "dft"}, "notes": ["The remaining notes are on the crystal's structure and ground state.", "r²SCAN can give a metal moments that are too large, or that the real one lacks, and can choose the wrong order."], "caution": "The crystal's structure or ground state is in some doubt; see the notes after the results.", "structure": {"cell": {"a": 4.363, "c": 9.629}, "sites": [["Sc", "2a", 0, 0, 0], ["Sc", "2c", 0, 0.5, 0.25], ["Zr", "2b", 0, 0, 0.5], ["In", "2d", 0, 0.5, 0.75]], "relaxed_in": "r²SCAN", "starting_structure": "a calculated one from the Alexandria database"}, "ground_state": {"method": "r²SCAN", "program": "dft", "energy_above_hull_meV_per_atom": 54, "magnetic_order": "antiferromagnetic"}, "notes_on_the_results": {"notes": ["The anisotropy is not settled, since the spins' response to spin–orbit coupling could not be solved.", "The remaining notes are on the crystal's structure and ground state.", "In its magnetic order, a distortion strains the crystal by up to 0.4% and shifts atoms by up to 0.01 Å, which is averaged out in the structure that is given."]}, "run_times": {"this_calculation": ["r²SCAN single point with force-theorem magnetic anisotropy, stopped by an error (8 atoms, 240 k-points, spin-polarised): 1.7 min on 16 vCPUs (Intel Xeon)."]}}